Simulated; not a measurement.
{"formula": "Cs2P2S6", "space_group": "Immm", "property": "band gap under pressure", "method": {"name": "r²SCAN+rVV10, from cells of slightly less and more volume with the shape and atoms relaxed, at 0 K", "program": "dft", "known_error": "In our tests of r²SCAN on nine mostly stiff crystals without moments, the gap's dE/d ln V was on average 1.0 eV from the measured one and its dE/dP 7 meV per GPa, though a soft crystal's error per GPa can be many times that."}, "notes": ["The remaining notes are on the crystal's structure and ground state.", "The gap in r²SCAN+rVV10 is typically 20 to 30% too narrow, by our tests."], "caution": "Some of these results are doubtful; see the notes after them.", "structure": {"cell": {"a": 7.136, "b": 8.711, "c": 9.458}, "sites": [["Cs", "4g", 0, 0.2655, 0], ["P", "4i", 0, 0, 0.3429], ["S", "4h", 0, 0.1791, 0.5], ["S", "8m", 0.2377, 0, 0.2361]], "relaxed_in": "r²SCAN+rVV10", "starting_structure": "a calculated one from the Materials Project"}, "values": {"gap_slope_with_pressure_meV_per_GPa": -79.6, "gap_slope_with_log_volume_eV": 0.93, "least_direct_gap_slope_with_log_volume_eV": 0.8, "hydrostatic_bulk_modulus_GPa": 11.7}, "ground_state": {"method": "r²SCAN+rVV10", "program": "dft", "energy_above_hull_meV_per_atom": 0, "band_gap_eV": 2.13, "magnetic_order": "none"}, "notes_on_the_results": {"notes": ["With 2% less and more volume (steps of 0.02 in ln V), and the shape and atoms relaxed, the pressure changes by +0.25 and −0.22 GPa, which is a bulk modulus of 11.7 GPa. Each 1% of volume changes a by 0.24%, b by 0.56% and c by 0.20%.", "The r²SCAN+rVV10 gap changes by −19 meV when squeezed and by +18 meV when stretched, so dE/d ln V is 0.93 eV and dE/dP is −79.6 meV per GPa.", "The least direct gap changes by −17 meV when squeezed and by +16 meV when stretched, so its dE/d ln V is 0.80 eV and its dE/dP is −68.9 meV per GPa.", "A slope of under 1 eV in the volume is within the method's error, so even its sign is unsure."]}, "run_times": {"this_property": ["r²SCAN+rVV10 relaxation in a fixed cell, 8 runs (10 atoms, 144 k-points): from 6 s (1 step) to 18 s (6 steps) on 16 vCPUs (AMD EPYC), summing to 85 s.", "r²SCAN+rVV10 single point with band energies, 3 runs (10 atoms, 32 k-points, bands at 21 k-points): 10 to 11 s each on 4 vCPUs (AMD EPYC), summing to 32 s.", "Together these used 25 vCPU-minutes."]}}